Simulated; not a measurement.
{"formula": "Al4SiC4", "space_group": "P6_3mc", "property": "infrared spectrum", "method": {"name": "r²SCAN, from the harmonic vibrations at Γ and the Born charges", "program": "dft", "known_error": "In our tests of r²SCAN on 200 measured infrared and Raman lines of 41 crystals, half of the frequencies were within 1.6% and nine in ten within 7%, soft ones worst, but no intensity was compared with a measurement."}, "notes": ["By symmetry, the optical modes are 9E2, seen in Raman spectra alone; 8A1 + 8E1, seen in both Raman and infrared spectra; and 9B1, seen in neither.", "The lines are at their harmonic, transverse frequencies. Stability away from Γ wasn't calculated. Only some are described one by one, mostly the strongest. Intensities are areas, averaged over directions and for a mole of the formula as it's written. A relative one has the largest as 100, and is null where symmetry forbids the line. Brackets give the direction of the field that is absorbed. Only the main shares of the kinetic energy are given. A line with no motion named may still stretch bonds.", "The remaining notes are on the crystal's structure and ground state.", "The gap in r²SCAN is typically 20 to 30% too narrow, by our tests."], "caution": "The crystal's structure or ground state is in some doubt; see the notes after the results.", "structure": {"cell": {"a": 3.276, "c": 21.687}, "sites": [["Al", "2a", 0, 0, 0], ["Al", "2b", "1/3", "2/3", 0.0849], ["Al", "2b", "1/3", "2/3", 0.3035], ["Al", "2b", "1/3", "2/3", 0.8956], ["Si", "2a", 0, 0, 0.1858], ["C", "2a", 0, 0, 0.1], ["C", "2a", 0, 0, 0.3488], ["C", "2b", "1/3", "2/3", 0.2132], ["C", "2b", "1/3", "2/3", 0.9836]], "relaxed_in": "r²SCAN", "starting_structure": "a measured one from the Crystallography Open Database"}, "values": {"infrared_active_lines": 16, "strongest_line_cm-1": 476, "its_intensity_km_per_mol": 3408, "total_intensity_km_per_mol": 13571, "highest_polar_longitudinal_frequency_cm-1": 913, "lines": [{"frequency_cm-1": 85, "symmetry": "E2", "relative_intensity": null, "raman_active": true, "kinetic_energy": "Al 56%, C 28%, Si 16%"}, {"frequency_cm-1": 292, "symmetry": "A1 (∥ c)", "relative_intensity": 11, "raman_active": true, "kinetic_energy": "Al 78%, C 21%"}, {"frequency_cm-1": 476, "symmetry": "E1 (⊥ c)", "relative_intensity": 100, "raman_active": true, "kinetic_energy": "C 83%, Al 17%", "motion": "stretches Al–C"}, {"frequency_cm-1": 536, "symmetry": "A1 (∥ c)", "relative_intensity": 29, "raman_active": true, "kinetic_energy": "Al 69%, C 23%"}, {"frequency_cm-1": 590, "symmetry": "A1 (∥ c)", "relative_intensity": 45, "raman_active": true, "kinetic_energy": "C 60%, Al 36%", "motion": "stretches Al–C"}, {"frequency_cm-1": 609, "symmetry": "E1 (⊥ c)", "relative_intensity": 48, "raman_active": true, "kinetic_energy": "C 69%, Si 30%", "motion": "stretches Si–C"}, {"frequency_cm-1": 746, "symmetry": "A1 (∥ c)", "relative_intensity": 60, "raman_active": true, "kinetic_energy": "C 80%, Si 15%", "motion": "stretches Al–C"}, {"frequency_cm-1": 784, "symmetry": "E1 (⊥ c)", "relative_intensity": 28, "raman_active": true, "kinetic_energy": "C 70%, Al 30%", "motion": "stretches Al–C"}, {"frequency_cm-1": 805, "symmetry": "E1 (⊥ c)", "relative_intensity": 69, "raman_active": true, "kinetic_energy": "C 71%, Al 29%", "motion": "stretches Al–C"}, {"frequency_cm-1": 913, "symmetry": "B1", "relative_intensity": null, "raman_active": false, "kinetic_energy": "C 76%, Si 20%", "motion": "stretches Si–C and Al–C"}], "all_absorbing_lines_cm-1": [151, 196, 282, 292, 292, 318, 409, 476, 536, 590, 609, 746, 784, 805, 843, 896], "their_relative_intensities": [1, 0, 0, 11, 0, 2, 0, 100, 29, 45, 48, 60, 28, 69, 3, 2]}, "ground_state": {"method": "r²SCAN", "program": "dft", "energy_above_hull_meV_per_atom": 51, "magnetic_order": "none"}, "notes_on_the_results": {"notes": ["The measured lines, matched by symmetry and order, are from Pedesseau et al. (arXiv:1612.05575).", "The Born charges, as means over directions and each element's atoms, are 2.50 for Al, 2.74 for Si and −3.18 for C.", "The remaining notes are on the crystal's structure and ground state.", "Learned potentials relaxed some other structures of this formula and put them higher, and DFT didn't calculate them, so one may still be lower."]}, "run_times": {"this_property": ["r²SCAN DFPT Γ-point phonons, permittivity and Born charges with their ground state (18 atoms, 128 k-points, 128-point k-mesh for the field's response in a reduced basis): 3.4 min on 16 vCPUs (AMD EPYC)."]}}